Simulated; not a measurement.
{"formula": "Ba2PdP2", "space_group": "C2/m", "property": "Bader charges", "method": {"name": "r²SCAN+rVV10, with Bader's analysis of the density", "program": "our DFT code", "known_error": "In our tests on over 100 crystals, our DFT code's and VASP's mean charges of an element differed by 0.01 e in the median, and by about 0.3 e at most, in perchlorates, where our DFT code's match a calculation with all the electrons."}, "notes": ["Sites are numbered by element in the order of the structure's list, and are given only where an element's atoms differ by 0.05 e or more.", "A Bader charge is not an oxidation state: in a salt it's usually smaller, and in an alloy it also counts how the atoms share the space.", "Our own script averages the atoms' charges, and gives any maximum of the density on a bond between two like atoms of a non-metal or metalloid to those atoms.", "Electrons between the atoms, as in an electride, count as an atom's unless the density has a maximum there."], "structure": {"cell": {"a": 11.837, "b": 4.18, "c": 11.245, "beta": 107.97}, "sites": [["Ba", "4i", 0.0871, 0, 0.4036], ["Ba", "4i", 0.2974, 0, 0.8585], ["Pd", "4i", 0.4317, 0, 0.1746], ["P", "4i", 0.0331, 0, 0.9165], ["P", "4i", 0.3511, 0, 0.3497]], "relaxed_in": "r²SCAN+rVV10", "starting_structure": "a calculated one from the Alexandria database"}, "values": {"mean_charges_e": {"Ba": 1.28, "Pd": -0.46, "P": -1.05}, "charges_of_unlike_sites_e": {"P1": -0.67, "P2": -1.43}, "mean_basin_volumes_Å3": {"Ba": 26.9, "Pd": 22.6, "P": 27.9}}, "ground_state": {"method": "r²SCAN+rVV10", "program": "our DFT code", "energy_above_hull_meV_per_atom": 58, "magnetic_order": "none"}, "run_times": {"this_property": ["Our DFT code, r²SCAN+rVV10 single point with Bader charges (10 atoms, 400 k-points): 19 s on 16 vCPUs (Intel Xeon)."]}}